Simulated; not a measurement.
{"formula": "AgBiP2Se6", "space_group": "R-3", "property": "point defect", "of": {"defect": "P vacancy", "site": ["P", "6c", 0, 0, 0.2223]}, "method": {"name": "HSE06 supercell at one k-point, with the atoms held where r²SCAN+rVV10 left them after a search in PBEsol, and corrected for its size", "program": "VASP 6.6.1, with our DFT code for the band gap and the permittivities, our DFT code for the step to the valence-band top, and pydefect 0.10.1 for the correction", "known_error": "This sort of defect wasn't checked systematically, but donors' levels deeper than 0.1 eV were 0.3 eV from measured ones on average, and anion vacancies' 0.5 eV. Any check of this hybrid's levels against measurement, here or in the notes, used r²SCAN's step from the supercell's highest filled level to the valence-band top. None was repeated with the hybrid's own step, which is used here. That step is calculated in our DFT code, and is taken to be the same in VASP."}, "notes": ["The remaining notes are on the crystal's structure and ground state.", "r²SCAN+rVV10 puts Cu's and Ag's filled d levels too high, so such a compound's gap is typically 0.6 to 1.1 eV too narrow, and can close.", "With spin–orbit coupling a gap in r²SCAN+rVV10 is usually too narrow, so it needn't be nearer the real one than the gap without."], "caution": "Some of these results are doubtful; see the notes after them.", "values": {"host_band_gap_eV": 2.04, "stable_charges": [1, -1, -3], "further_charges_may_be_stable": true, "transition_levels": [{"charges": "+1/-1", "above_valence_band_eV": 0.95, "below_conduction_band_eV": 1.1}, {"charges": "-1/-3", "above_valence_band_eV": 1.52, "below_conduction_band_eV": 0.52}]}, "structure": {"cell": {"a": 6.665, "c": 40.044}, "sites": [["Ag", "6c", 0, 0, 0.0932], ["Bi", "6c", 0, 0, 0.4125], ["P", "6c", 0, 0, 0.2223], ["P", "6c", 0, 0, 0.2789], ["Se", "18f", 0.0009, 0.3746, 0.6274], ["Se", "18f", 0.0113, 0.6475, 0.8716]], "relaxed_in": "r²SCAN+rVV10", "starting_structure": "a measured one from the Crystallography Open Database"}, "ground_state": {"method": "r²SCAN+rVV10", "program": "our DFT code", "energy_above_hull_meV_per_atom": 0, "magnetic_order": "none"}, "notes_on_the_results": {"notes": ["Charges from +1 to −3 were calculated, in a supercell of 60 atoms whose images lie 11.5 Å apart. There, at one mean-value k-point, away from Γ, VASP relaxed 42 defect structures with PBEsol, and then, with r²SCAN+rVV10, the best at each charge that the defect held. A relaxation stops, often at its first step in the second functional, once it is predicted to gain under 4 meV more in the first or 8 meV in the second, and that gain is counted. One that runs out of steps may have up to 50 meV left. The size correction (after Kumagai and Oba) uses a static permittivity taken as 8 to 25 by axis. In our DFT code's perturbation theory with r²SCAN a polar vibration is too near zero in frequency to fix the permittivity, and that vibration is taken as real and very soft. Of two sites it is on the one that is lowest at a charge of −3, by 0.45 eV in PBEsol. Its other charges were started only there, and on another site its levels may differ.", "VASP then ran HSE06 on six of the defect's structures and on the perfect cell, with the atoms held. Those are the states that were stable in r²SCAN or might become so, and the hybrid hasn't tested any other charge. The valence-band top is the perfect cell's highest level, moved by HSE06's own step from its k-point to the true top, and the gap of 2.0 eV is HSE06's by our DFT code. These values leave out spin–orbit coupling, which narrows the ground state's gap by 0.36 eV. The step from the perfect cell's highest filled level to the valence-band top is 0.12 eV, by two HSE06 runs in our DFT code on r²SCAN+rVV10's structures: the perfect supercell at its one k-point, and the crystal's own cell on a k-mesh. Having only one k-point shifts that level, usually downwards through the exact exchange, and counting the step from it cancels that error.", "A hybrid can put a charge's structures and spins in another order than r²SCAN+rVV10 does, and tends to favour bonds between anions. So any other one that r²SCAN+rVV10 had relaxed was to be repeated too, if by r²SCAN+rVV10's differences of energy it would come within 0.2 eV of being stable in HSE06, or within 0.8 eV where it has more such bonds than r²SCAN+rVV10's choice. That added one run, at a charge of +1, but that changes none of the stable states.", "As the Fermi level rises through the gap, the defect's charge goes from +1 to −1, then −3. (+1/−1) lies 0.95 eV above the valence-band top and 1.10 eV below the conduction-band bottom. It takes more than one electron at once, but there the charge 0 lies 0.06 eV higher, so near that a negative U isn't shown. (−1/−3) lies 1.52 eV above the valence-band top and 0.52 eV below the conduction-band bottom. It takes more than one electron at once (negative U), and there the charge −2 lies 0.17 eV higher.", "At a charge of −3, one P atom nearby moves 1.1 Å, to lie between two empty sites, and then has 5 Se at 2.25 to 2.43 Å, and 5 atoms have between them formed 2 P–Se bonds of 2.41 Å and 1 Se–Se bond of 2.44 Å. At a charge of −1, one Se atom nearby moves 1.8 Å towards the site, and then has 1 P at 2.30 Å and 1 Se at 2.45 Å, while one other Se atom moves 1.3 Å. At a charge of +1, one Se atom nearby moves 2.0 Å, into the empty site, and then has 2 Se at 2.33 to 2.36 Å and 1 P at 2.48 Å.", "At a charge of −3 at least one starting structure didn't settle, or rearranged the whole cell, and is left out. At the higher charges, the vacancy's holes can bond the anions around it in many ways. So further starting structures brought those anions together, or moved one towards the empty site. The most promising new structures, if any, were also relaxed in r²SCAN+rVV10, and count where it finds them clearly lower. A still lower one isn't ruled out.", "No charge more positive than +1 was calculated, though one was stable low in the gap for most such vacancies that we took further, so a level may be missing. At a charge of +1 it has in effect become Se on P's site beside a vacancy of Se. No barrier to that change was calculated, so a plain vacancy may persist, with other levels. Only the nearest neighbours are listed, so longer bonds may be left out.", "The remaining notes are on the crystal's structure and ground state.", "The ground state's band edges weren't searched for again with spin–orbit coupling, so its gap with that may be too wide."]}, "run_times": {"this_property": ["Our DFT code, r²SCAN single point (20 atoms, 25 k-points): 11 s on 4 vCPUs (AMD EPYC).", "Our DFT code, r²SCAN single point (20 atoms, 98 k-points): 10 s on 16 vCPUs (AMD EPYC).", "Our DFT code, r²SCAN single point with band energies, 3 runs (20 atoms, 25 k-points): from 8 s (bands at 19 k-points) to 10 s (bands at 41 k-points) on 16 vCPUs (AMD EPYC), summing to 27 s.", "Our DFT code, r²SCAN single point with band energies (20 atoms, 49 k-points, bands at 4 k-points): 20 s on 4 vCPUs (AMD EPYC).", "Our DFT code, HSE06 single point with band energies (20 atoms, 25 k-points, bands at 3 k-points): 3.7 min on 16 vCPUs (AMD EPYC).", "Our DFT code, r²SCAN DFPT Γ-point phonons, permittivity and Born charges with their ground state (20 atoms, 32 k-points, further k-points of its own for the field's response): 3.4 min on 16 vCPUs (AMD EPYC).", "pydefect, finite-size charge corrections, 71 runs: 2 to 6 s each on 4 vCPUs, summing to 3.2 min.", "Our DFT code, HSE06 single point of the perfect supercell for the step to the valence-band top (60 atoms, 1 k-point): 47 s on 16 vCPUs (Intel Xeon).", "Our DFT code, HSE06 single point with band edges for the step to the valence-band top (20 atoms, 50 k-points): 85 s on 16 vCPUs (Intel Xeon).", "Its runs, timed or not, include those on the perfect crystal, and the semilocal search for the defect's structures."]}}